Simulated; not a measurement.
{"material": "amorphous Nb₃₁Hf₃₀La₂₆Y₁₃ oxide", "family": "amorphous high-κ oxides", "design": {"base": "La", "second": "Nb", "second_percent": 31, "third": "Y", "third_percent": 13, "fourth": "Hf", "fourth_percent": 30, "nitrogen": 0}, "nominal_atomic_percent": {"Hf": 10.14, "La": 8.78, "Nb": 10.47, "O": 66.22, "Y": 4.39}, "method": "One cell of this glass, which learned potentials quenched from the melt and DFT then relaxed. One cell's values scatter about the glass's. Springs kept the hot anions from pairing. So fast a quench leaves more disorder than a real glass has, and the composition may really crystallise or unmix. VASP then calculated the cells in r²SCAN+rVV10 at one k-point, without spin. A cell counts as relaxed if no force is over 0.15 eV/Å. A learned potential proposes how the ions follow a strain or a field, and directions in which it slides are pinned. That can leave one cell's modulus a fifth too high. The moduli are Voigt's averages, an upper bound. Neighbours are counted within 1.32 times the cation's usual distance to its three nearest anions, and their means are over the cations. The mean bond length averages each kind of bond's median. The formation energy is from the elements' crystals and molecules, whose runs had their own cutoff and k-meshes, with no correction. The electrons' responses are plain r²SCAN's. The spectrum is of independent electrons on a finer mesh, with the empty bands raised by HSE06's shift. Tauc's line is fitted where α is 30,000 to 200,000 per cm, and no gap is given where it ends well below the cells' lowest transitions. The index is at 633 nm, from ε∞ in a finite field, with that spectrum's dispersion.", "check_against_measurements": {"summary": "Against measurements on dense films and bulk glasses of oxides and oxynitrides, this method's mean error, and its root-mean-square error in a change, were: density 1% low and 5% (45 cases); Young's modulus 18% low and 21% (29 cases); index 1% high and 3% (34 cases); dielectric constant κ 3% low and 37% (76 cases); Tauc gap 13% low and 23% (31 cases, and 1 with no value). Over amorphous materials of all sorts, they were 1% high and 2% for 50 bond lengths, and 1% high and 13% for 53 coordination numbers. No formation energy or thermal conductivity was compared.", "properties": {"density": {"bar": "met", "least_change_taken_as_resolved": "12%"}, "Young's modulus": {"bar": "missed, with an error in a change of 21% (23% among films), against a bar of 11% and 64% for predicting no change", "least_change_taken_as_resolved": "26%"}, "refractive index": {"bar": "missed, with an error in a change of 4.1% among films, against a bar of 3.5% and 19% for predicting no change", "least_change_taken_as_resolved": "7%"}, "dielectric constant κ": {"bar": "missed, with an error in a change of 37% (45% among films), against a bar of 15% and 90% for predicting no change", "least_change_taken_as_resolved": "57%"}, "Tauc gap": {"bar": "missed, with an error in a change of 23%, against a bar of 9% and 39% for predicting no change", "least_change_taken_as_resolved": "26%"}, "mean bond length": {"bar": "missed, with an error in a change of 2.7% among films, against a bar of 2% and 22% for predicting no change", "least_change_taken_as_resolved": "4%"}, "mean coordination number": {"bar": "missed, with an error in a change of 13% (15% among films), against a bar of 10% and 69% for predicting no change", "least_change_taken_as_resolved": "17%"}}}, "atoms_in_the_cell": {"Hf": 10, "La": 9, "Nb": 11, "O": 67, "Y": 4}, "density_g_per_cm3": 6.547, "youngs_modulus_gpa": 92.575, "mean_coordination": 6.471, "mean_bond_length_angstrom": 2.221, "formation_energy_ev_per_atom": -3.489, "static_dielectric_constant": 22.431, "refractive_index": 2.103, "tauc_gap_ev": 4.665, "bulk_modulus_gpa": 90.99, "shear_modulus_gpa": 34.791, "electronic_dielectric_constant": 4.263, "hse06_gap_between_levels_at_gamma_ev": 4.682, "failures": [], "structure_from_the_learned_potential": {"cubic_cell_side_angstrom": 11.208, "positions_angstrom": {"Hf": [[1.9, 8.437, 7.329], [1.556, 5.18, 9.559], [7.248, 3.698, 6.858], [8.561, 1.702, 1.816], [5.908, 1.743, 4.002], [4.616, 6.748, 9.116], [5.341, 1.468, 0.836], [7.013, 4.48, 0.816], [3.582, 10.376, 9.667], [6.966, 9.703, 2.858]], "La": [[2.364, 2.49, 3.171], [0.083, 0.156, 8.229], [10.902, 7.909, 9.917], [6.946, 9.878, 10.383], [4.598, 2.627, 9.011], [9.697, 8.622, 5.779], [5.465, 8.375, 6.037], [9.439, 4.51, 4.013], [3.259, 4.759, 6.319]], "Nb": [[3.667, 5.958, 1.187], [7.753, 6.168, 9.453], [5.953, 5.189, 3.852], [1.817, 9.766, 4.605], [10.256, 0.869, 4.374], [4.041, 9.338, 1.84], [1.646, 1.592, 10.941], [1.03, 5.515, 2.515], [10.381, 4.806, 7.375], [3.537, 0.384, 6.286], [8.537, 1.897, 9.742]], "O": [[4.646, 7.806, 1.122], [8.396, 0.038, 8.996], [9.966, 2.268, 8.69], [5.163, 0.425, 10.194], [5.278, 5.202, 1.907], [7.391, 0.938, 0.276], [10.898, 9.071, 7.768], [8.319, 8.54, 3.739], [4.798, 8.695, 9.645], [3.422, 2.015, 0.194], [9.55, 0.185, 6.029], [1.686, 10.71, 6.663], [6.087, 5.84, 10.458], [4.411, 1.355, 2.678], [7.096, 2.13, 5.619], [8.515, 7.854, 9.48], [3.183, 6.296, 10.615], [3.397, 4.735, 8.751], [7.276, 0.404, 3.206], [0.145, 3.895, 2.207], [10.247, 6.184, 6.19], [11.203, 10.25, 4.183], [3.388, 2.177, 6.666], [1.948, 9.409, 9.065], [2.71, 4.421, 1.597], [2.983, 10.147, 0.431], [1.323, 1.226, 1.59], [5.175, 9.095, 3.521], [1.766, 4.861, 4.128], [7.653, 8.988, 1.146], [5.263, 0.3, 5.38], [4.427, 10.767, 7.757], [9.938, 0.302, 2.439], [1.014, 4.363, 7.527], [4.923, 3.627, 4.28], [6.623, 2.703, 2.213], [7.45, 9.418, 6.444], [10.506, 5.38, 9.288], [0.667, 5.812, 0.254], [7.029, 2.196, 8.309], [9.077, 2.232, 3.809], [8.776, 3.755, 1.682], [5.384, 4.166, 7.196], [8.535, 5.994, 0.164], [6.387, 6.9, 8.188], [9.722, 1.937, 0.107], [8.318, 5.113, 7.966], [10.65, 6.417, 3.049], [10.595, 8.617, 0.859], [1.334, 6.88, 8.514], [5.66, 3.215, 11.069], [3.679, 7.179, 7.351], [7.317, 4.877, 5.134], [1.011, 3.273, 10.354], [0.47, 1.903, 4.658], [4.928, 6.39, 4.733], [0.992, 8.231, 5.496], [7.512, 5.721, 2.729], [8.098, 3.788, 10.285], [2.495, 6.899, 2.266], [3.334, 9.227, 5.738], [2.671, 0.318, 4.488], [0.438, 0.059, 10.631], [2.463, 0.964, 9.238], [5.492, 10.456, 1.332], [9.478, 3.561, 6.304], [2.246, 9.437, 2.795]], "Y": [[9.012, 7.428, 1.859], [0.425, 10.379, 1.509], [10.25, 4.196, 0.098], [7.442, 0.317, 6.87]]}}, "structure_relaxed_by_dft": {"cubic_cell_side_angstrom": 11.163, "positions_angstrom": {"Hf": [[1.877, 8.376, 7.294], [1.554, 5.153, 9.534], [7.224, 3.681, 6.838], [8.531, 1.704, 1.814], [5.879, 1.729, 3.992], [4.61, 6.679, 9.056], [5.308, 1.45, 0.83], [6.973, 4.47, 0.808], [3.576, 10.309, 9.623], [6.94, 9.671, 2.842]], "La": [[2.374, 2.499, 3.146], [0.06, 0.147, 8.199], [10.895, 7.9, 9.907], [6.93, 9.813, 10.324], [4.575, 2.598, 8.967], [9.654, 8.586, 5.754], [5.451, 8.323, 6.012], [9.386, 4.509, 3.994], [3.246, 4.736, 6.286]], "Nb": [[3.651, 5.975, 1.15], [7.743, 6.146, 9.411], [5.893, 5.147, 3.819], [1.812, 9.73, 4.597], [10.203, 0.88, 4.373], [4.033, 9.295, 1.839], [1.626, 1.575, 10.891], [1.04, 5.518, 2.524], [10.349, 4.778, 7.339], [3.523, 0.375, 6.257], [8.495, 1.892, 9.722]], "O": [[4.68, 7.77, 1.106], [8.382, 0.034, 8.964], [9.916, 2.278, 8.653], [5.138, 0.4, 10.169], [5.237, 5.171, 1.886], [7.369, 0.945, 0.268], [10.859, 9.029, 7.734], [8.282, 8.505, 3.74], [4.792, 8.646, 9.583], [3.399, 2.007, 0.201], [9.499, 0.175, 6.022], [1.668, 10.676, 6.629], [6.061, 5.809, 10.405], [4.391, 1.308, 2.669], [7.054, 2.109, 5.607], [8.505, 7.836, 9.448], [3.141, 6.337, 10.542], [3.4, 4.711, 8.753], [7.26, 0.409, 3.204], [0.15, 3.9, 2.208], [10.193, 6.149, 6.135], [0.006, 10.233, 4.157], [3.387, 2.176, 6.618], [1.939, 9.341, 9.032], [2.691, 4.43, 1.552], [2.982, 10.109, 0.431], [1.306, 1.225, 1.587], [5.155, 9.054, 3.517], [1.798, 4.849, 4.118], [7.645, 8.965, 1.137], [5.242, 0.272, 5.34], [4.444, 10.743, 7.732], [9.885, 0.302, 2.444], [1.024, 4.321, 7.494], [4.845, 3.584, 4.257], [6.588, 2.698, 2.214], [7.414, 9.363, 6.45], [10.451, 5.358, 9.251], [0.661, 5.821, 0.247], [6.989, 2.182, 8.288], [9.022, 2.237, 3.801], [8.739, 3.752, 1.671], [5.37, 4.185, 7.192], [8.486, 5.98, 0.172], [6.385, 6.88, 8.141], [9.704, 1.935, 0.113], [8.292, 5.092, 7.911], [10.62, 6.411, 3.063], [10.556, 8.586, 0.879], [1.304, 6.822, 8.443], [5.639, 3.194, 11.009], [3.658, 7.123, 7.303], [7.255, 4.838, 5.108], [0.995, 3.259, 10.31], [0.469, 1.914, 4.639], [4.876, 6.353, 4.702], [0.984, 8.185, 5.454], [7.466, 5.709, 2.719], [8.067, 3.789, 10.23], [2.488, 6.907, 2.252], [3.323, 9.208, 5.737], [2.664, 0.332, 4.458], [0.425, 0.026, 10.588], [2.449, 0.944, 9.197], [5.487, 10.418, 1.337], [9.44, 3.531, 6.269], [2.251, 9.407, 2.79]], "Y": [[8.975, 7.399, 1.861], [0.423, 10.339, 1.536], [10.212, 4.191, 0.099], [7.39, 0.308, 6.86]]}}, "run_times": ["melt and quench on the learned potential PET-MAD-S 1.6 (with VASP's single points, to correct its pressure), 6 runs (100 to 103 atoms): 6,245 to 8,738 s each on 4 vCPUs (AMD EPYC, Intel Xeon).", "r²SCAN+rVV10 relaxation in VASP, 6 runs (100 to 103 atoms): 887 to 2,274 s each on 16 vCPUs (AMD EPYC, Intel Xeon).", "r²SCAN response to a field in VASP, 4 runs (100 to 103 atoms): 2,128 to 4,144 s each on 16 vCPUs (AMD EPYC, Intel Xeon).", "r²SCAN+rVV10 force constants in VASP, 4 runs (100 to 103 atoms): 639 to 1,722 s each on 16 vCPUs (AMD EPYC).", "r²SCAN+rVV10 elastic constants in VASP, 6 runs (100 to 103 atoms): 1,444 to 3,442 s each on 16 vCPUs (AMD EPYC, Intel Xeon).", "HSE06 levels in VASP, 4 runs (100 to 103 atoms): 380 to 704 s each on 16 vCPUs (AMD EPYC).", "r²SCAN optical spectrum in VASP, 4 runs (100 to 103 atoms): 746 to 1,537 s each on 16 vCPUs (AMD EPYC, Intel Xeon)."]}